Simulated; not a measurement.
{"formula": "Mg3Bi2", "space_group": "P-3m1", "property": "the elastic constants, and the bulk, shear and Young's moduli", "method": {"name": "small strains, starting from the crystal as relaxed in PBE", "program": "our DFT code", "run_in": "PBE", "as_run": ["Our DFT code strained the relaxed crystal, in PBE."], "in_general": "The cell is strained slightly along each independent direction, its atoms are relaxed, and the elastic constants are read from the stresses, in the ground state's own method and magnetic order. The moduli are Hill's means for a dense polycrystal at 0 K. They say how a perfect crystal gives at first, and nothing of when it yields or breaks. Our DFT code, VASP or ABINIT gives the forces and stresses, and our own scripts fit the constants to them. Outside our DFT code they also relax the atoms, and they correct VASP's stress for its cutoff."}, "notes": ["Our DFT code strained the relaxed crystal, in PBE."], "values": {"bulk_modulus_in_GPa": 36, "shear_modulus_in_GPa": 14, "Young's_modulus_in_GPa": 38}, "structure": {"cell": {"a": 4.713, "c": 7.444}, "sites": [["Mg", "1a", 0, 0, 0], ["Mg", "2d", "1/3", "2/3", 0.3725], ["Bi", "2d", "1/3", "2/3", 0.7798]], "relaxed_in": "PBE", "starting_structure": "a calculated one from the Materials Project"}, "notes_on_the_results": {"notes": ["Elastic constants in GPa (atoms relaxed under strains of about 2%, x along a and y in the plane of a and b): C₁₁ = 59.5, C₁₂ = 31.6, C₁₃ = 19.9, C₃₃ = 66.4, C₄₄ = 12.4, C₁₄ = −4.0.", "A polycrystal, by Hill's mean: bulk modulus 36.4 GPa, shear modulus 14.3 GPa, Young's modulus 38.0 GPa, Poisson's ratio 0.33."]}, "run_times": {"this_calculation": ["Our DFT code, PBE relaxation in a fixed cell for the elastic constants, 4 runs (5 atoms, 2,025 k-points, 4 steps): 18 to 32 s each on 16 vCPUs, summing to 1.7 min."]}}